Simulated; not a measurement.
{"formula": "KLaGeSe4", "space_group": "P2_1", "property": "spontaneous polarisation and its reversal", "method": {"name": "r²SCAN+rVV10, by the Berry phase along a path from a relaxed non-polar structure, at 0 K", "program": "The DFT code, with our own scripts for that structure, the path, the branch and the barrier", "known_error": "In our tests on 22 ferroelectric phases, the polarisation at 0 K was typically 28% from the one measured at finite temperature and usually too high, by half or more in all five with barriers under 5 meV per atom. At worst it was 6.6 times the measured one in SrBi₂Ta₂O₉ and 3.5 times in Sn₂P₂S₆, or 1.9 and 2.3 times other published values, which we took up only after seeing those misses. No measurement tests the barrier or the field."}, "notes": ["The polarisation is the change from the reference, a non-polar structure halfway to the reversed crystal, on the one branch that the Berry phase follows over 6 points of a path from there to the crystal, which are interpolated and not relaxed. It is the charge that this route carries, and one that moves other atoms, or turns whole molecules, can give another size or the opposite sign.", "The reference was relaxed with its symmetry held, and is given with its own axes, origin and order of sites.", "The shifts of the crystal's sites run from the reference to the crystal, and are measured from the mean of the Se atoms.", "The reference is the top of the path. Another route could be easier.", "The ideal field comes from the path's steepest slope of the energy against the polarisation, with the whole crystal turning over at once. Real crystals switch at far lower fields, by moving the walls between domains, if they don't break down first.", "Of six far references that were found, DFT was given only the two that a learned potential, PET-OMat, chose after relaxing each itself. No value here is the potential's.", "References were sought only in the crystal's primitive cell. An antipolar order that needs a larger cell wasn't tried, and could lie far lower, even below the crystal.", "The remaining notes are on the crystal's structure and ground state.", "The gap in r²SCAN+rVV10 is typically 20 to 30% too narrow, by our tests."], "caution": "Some of these results are doubtful; see the notes after them.", "structure": {"cell": {"a": 6.903, "b": 7.039, "c": 8.914, "beta": 107.88}, "sites": [["K", "2a", 0.2432, 0, 0.4375], ["La", "2a", 0.2673, 0.0075, 0.9447], ["Ge", "2a", 0.2837, 0.4773, 0.1867], ["Se", "2a", 0.0844, 0.4312, 0.9218], ["Se", "2a", 0.0863, 0.4733, 0.3558], ["Se", "2a", 0.4707, 0.7332, 0.7632], ["Se", "2a", 0.4889, 0.7506, 0.2236]], "relaxed_in": "r²SCAN+rVV10", "starting_structure": "a calculated one from the Materials Project"}, "values": {"spontaneous_polarisation_μC_per_cm2": 8.8, "switching_barrier_upper_bound_meV_per_atom": 4.5, "polar_well_depth_upper_bound_meV_per_atom": 4.5, "ideal_switching_field_upper_bound_MV_per_cm": 4.4, "its_components_along_the_axes_μC_per_cm2": {"b": 8.8}, "quanta_between_branches_μC_per_cm2": {"b": 27.4}, "shifts_along_the_polarisation_Å": {"K": 0.2, "La": 0.25, "Ge": 0.04, "Se1": -0.29, "Se2": 0.01, "Se3": 0.16, "Se4": 0.12}, "reference_band_gap_eV": 1.78, "reference_energy_above_the_crystal_meV_per_atom": 4.5, "reference_structure": {"space_group": "P2_1/m", "cell": {"a": 6.898, "b": 6.95, "c": 8.942, "beta": 107.7}, "sites": [["K", "2e", 0.2432, 0.25, 0.4378], ["La", "2e", 0.2648, 0.25, 0.9437], ["Ge", "2e", 0.7156, 0.25, 0.8118], ["Se", "2e", 0.9097, 0.25, 0.0793], ["Se", "2e", 0.9132, 0.25, 0.643], ["Se", "4f", 0.4896, 0.5111, 0.7696]]}}, "ground_state": {"method": "r²SCAN+rVV10", "program": "dft", "energy_above_hull_meV_per_atom": 0, "magnetic_order": "none"}, "notes_on_the_results": {"notes": ["The path has a gap at every point that was calculated.", "The search went on to far references, which take a large shear, or a shift of over 1.2 Å for some atom or 0.56 Å as a root mean square. Their paths' values are printed only for comparison, since a real crystal may well not switch by so long a route.", "A far one, in space group P2_12_12, lies 107 meV per atom above the crystal. Its unrelaxed path's barrier is 433 meV per atom, and it carries 46.0 μC/cm².", "A far one, in space group P-1, lies 357 meV per atom above the crystal. It gives no firm polarisation, since it has no gap, or one under 0.15 eV, in r²SCAN+rVV10 (whose gaps are usually too narrow). Followed across the little gap that is left, its path gives a polarisation of 46.0 μC/cm² along −b and a barrier of at most 503 meV per atom, which are too unsure to be given as values."]}, "run_times": {"this_property": ["r²SCAN+rVV10 relaxation, 4 runs (14 atoms): from 14 s (24 k-points, 6 steps) to 39 s (24 k-points, 17 steps) on 16 vCPUs (AMD EPYC), summing to 1.8 min.", "r²SCAN+rVV10 single point, 3 runs (14 atoms): from 11 s (96 k-points) to 17 s (100 k-points) on 16 vCPUs (AMD EPYC), summing to 40 s.", "r²SCAN+rVV10 single point with band energies, 8 runs (14 atoms): from 9 s (24 k-points, bands at 21 k-points) to 28 s (64 k-points, bands at 148 k-points) on 16 vCPUs (AMD EPYC), summing to 2.2 min.", "r²SCAN+rVV10 single point with band energies, 2 runs (14 atoms, 24 k-points): 17 s (bands at 11 k-points) and 17 s (bands at 4 k-points) on 4 vCPUs (AMD EPYC).", "r²SCAN+rVV10 single point with Berry-phase polarisation, 43 runs (14 atoms, 100 k-points): 12 to 38 s each on 16 vCPUs (AMD EPYC), summing to 15 min.", "The learned potential PET-OMat, screening of polarisation-switching paths (14 atoms, 6 paths): 32 s on 4 vCPUs (AMD EPYC).", "Together these used 5.3 vCPU-hours."]}}